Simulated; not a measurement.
{"material": "amorphous Si₆₂H₂₂B₁₆ at 1.981 g/cm³", "nominal_atomic_percent": {"B": 16.0, "H": 22.0, "Si": 62.0}, "how_its_cells_were_made": "Learned potentials (NEPs) cooled 6 melts of about 118 atoms (starting temperature 2400 to 2500 K) at 5.4 to 85 K/ps, at the stated density. Of several coolings of each, the amorphous one of lowest energy was annealed by the learned potential PET-MAD. The amorphous ones were 6 from NEP89. VASP, in r²SCAN+rVV10 without spin, then relaxed each glass's atoms at 0 K. Springs hindered gas molecules from forming while it was hot. The density is an input. So fast a quench leaves far more dangling bonds than a real film has, and the composition may really crystallise or unmix.", "cells": 6, "density": {"method": "It's an input.", "g_per_cm3": 1.98}, "pressure": {"method": "The static pressure at that density, in r²SCAN+rVV10 by our DFT code.", "known_error": "It was within 1.5 GPa of VASP's in 19 films. It depends on the quench, and isn't a prediction of a deposited film's stress.", "gpa": -1.8}, "thermal_conductivity": {"method": "Calculated by the harmonic theory of Allen and Feldman, in r²SCAN+rVV10 without spin, by our plane-wave PAW DFT code. That relaxed each cell's atoms again at its volume, to 0.003 eV/Å, and found its force constants by perturbation theory, at 500 eV and the k-point (¼, ¼, ¼). They were interpolated to 4×4×4 wavevectors. The long-ranged forces of the Born charges are left out in every cell, where the filled and empty levels at that k-point, which may be a defect's, lie within 0.5 eV, and the levels there are smeared by 0.05 eV. A mode's diffusivity sums its couplings to the others by the heat flux, and we gave that sum's delta function a Gaussian's standard deviation of 1.1 meV, which is four spacings of the lower half of the modes. The modes have Bose–Einstein statistics, and the structure is frozen at every temperature. Anharmonicity, the long free paths of sound waves, any electrons' heat and a film's interfaces are left out.", "known_error": "It failed its check, and can read far too low. For 17 films of silicon nitride, silicon and carbon at room temperature, it gave a median 0.7 of the measured value, and 0.4 to 1.0 for eight in ten. It told them apart no better than one constant does. Hydrogenated silicon came out at a third of the measured value, and a bulk diamond-like carbon at under a tenth. Three carbon films read 0.8 to 1.5 at room temperature, and 0.4 to 0.9 at 100 K.", "numerical_tests": "In tests on ten networks' cells, more k-points moved the value at 300 K by 1% or less, and the Born charges' forces by up to 3%. Twice the atoms raised silicon's by 11%. VASP's force constants, with our own sum, agreed within about 1% in one cell.", "cautions": ["Some of these results are doubtful; see the notes after them."], "at_300_k_w_per_m_k": 0.56, "its_standard_error_over_the_cells": 0.006, "by_cell_at_300_k_w_per_m_k": {"1": 0.562, "2": 0.552, "3": 0.562, "4": 0.533, "5": 0.577, "6": 0.573}, "thermal_diffusivity_at_300_k_mm2_per_s": 0.326, "by_temperature_w_per_m_k": {"100 K": 0.348, "150 K": 0.448, "200 K": 0.505, "250 K": 0.539, "300 K": 0.56, "400 K": 0.584, "500 K": 0.596, "600 K": 0.602}, "notes_on_the_results": {"cautions": ["In cells 2, 3, 5 and 6, halving or doubling the Gaussian changes the value at 100 K by 12 to 13%."]}}, "minimum_thermal_conductivity": {"method": "Cahill and Pohl's formula, for comparison, with the speeds of sound from Voigt's averages of VASP's r²SCAN+rVV10 elastic constants. For those a learned potential proposed how the ions follow a strain.", "known_error": "For 17 films, the value at 300 K was a median 0.75 of the measured one, and 0.55 to 1.5 for eight in ten. It told them apart no better than one constant does.", "longitudinal_and_transverse_speeds_km_per_s": [6.89, 4.11], "at_300_k_w_per_m_k": 1.1, "at_high_temperature_w_per_m_k": 1.3}, "thermodynamics": {"method": "Our harmonic sums over the same r²SCAN+rVV10 modes of our DFT code, at constant volume.", "known_error": "They weren't checked against measurements. They leave out anharmonicity, expansion, the glass transition and the configurational entropy.", "heat_capacity_j_per_g_k": {"100 K": 0.326, "150 K": 0.516, "200 K": 0.667, "250 K": 0.781, "300 K": 0.867, "400 K": 0.98, "500 K": 1.05, "600 K": 1.1}, "vibrational_entropy_at_300_k_j_per_k_and_mole_of_atoms": 16.3, "zero_point_energy_mev_per_atom": 101.0}, "vibrations": {"method": "Our sums over the same harmonic r²SCAN+rVV10 modes and Allen–Feldman diffusivities of our DFT code, with the cells pooled. A participation ratio is 1 where all atoms share a mode's energy equally.", "known_error": "They weren't checked against measurements. In four cells of various glasses, VASP's wavenumbers agreed within about 5 cm⁻¹ (root mean square). So small a cell describes the lowest band poorly, and overstates a localised mode's participation ratio.", "columns": ["per cent of the modes", "their mean diffusivity in mm²/s", "per cent of the conductivity at 300 K", "their mean participation ratio at Γ"], "by_wavenumber_per_cm": {"0 to 200": [23.9, 0.614, 64.9, 0.4], "200 to 400": [25.2, 0.293, 28.7, 0.34], "400 to 600": [24.9, 0.076, 5.9, 0.19], "600 to 800": [12.2, 0.021, 0.5, 0.05], "800 to 1000": [4.6, 0.004, 0.0, 0.04], "1000 to 1200": [1.5, 0.001, 0.0, 0.02], "1200 to 1400": [0.3, 0.0, 0.0, 0.01], "1400 to 1600": [0.1, 0.0, 0.0, 0.01], "1600 to 1800": [0.1, 0.0, 0.0, 0.01], "1800 to 2000": [0.2, 0.0, 0.0, 0.01], "2000 to 2200": [2.8, 0.001, 0.0, 0.01], "2200 to 2400": [0.8, 0.0, 0.0, 0.01], "2400 to 2600": [2.7, 0.0, 0.0, 0.01], "2600 to 2800": [0.5, 0.0, 0.0, 0.01]}}, "run_times": ["r²SCAN+rVV10 relaxation, perturbation theory and Allen–Feldman sums in our DFT code, 6 runs (116 to 121 atoms): 1,493 to 2,592 s each on 16 vCPUs (AMD EPYC)."]}